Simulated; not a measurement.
{"formula": "Fe2Rh3Pd3", "space_group": "Pmmm", "property": "plasma frequency and Fermi velocity", "method": {"name": "r²SCAN", "program": "The DFT code and BoltzTraP2 26.3.1", "known_error": "In our tests on 28 metals, its plasma frequencies missed the measured ones by 13% in the median and were mostly too high, most of all in the magnets Fe and FeSn, at 1.7 and 2.6 times the measured."}, "notes": ["The sums over the Fermi surface are at 300 K, without spin–orbit coupling. The plasma frequency is Drude's, unscreened. All electrons are taken to have one mean free path λ, which isn't calculated. Correlations that make electrons heavier are left out.", "These are the figures of the magnetic order that is given, and can change much with that order.", "The remaining notes are on the crystal's structure and ground state.", "r²SCAN puts the magnetic metals Cr, Fe and Co too low in energy beside many of their compounds, so one that has been made can seem unstable, most of all where that element is among its competing phases.", "r²SCAN can give a metal moments that are too large, or that the real one lacks, and can choose the wrong order."], "caution": "Some of these results are doubtful; see the notes after them.", "values": {"plasma_frequency_eV": 5.46, "rms_fermi_velocity_1e5_m_per_s": 4.42, "resistivity_times_mean_free_path_1e-16_ohm_m2": 8.64, "lowest_plasma_frequency_eV": 5.02, "highest_plasma_frequency_eV": 5.79, "resistivity_times_mean_free_path_along_best_axis_1e-16_ohm_m2": 7.59, "resistivity_times_mean_free_path_along_worst_axis_1e-16_ohm_m2": 10.6, "spin_polarisation_of_current_percent": 33}, "structure": {"cell": {"a": 3.814, "b": 3.861, "c": 7.574}, "sites": [["Fe", "2q", 0, 0, 0.2465], ["Rh", "1b", 0.5, 0, 0], ["Rh", "1d", 0.5, 0, 0.5], ["Rh", "1e", 0, 0.5, 0], ["Pd", "1g", 0, 0.5, 0.5], ["Pd", "2t", 0.5, 0.5, 0.2497]], "relaxed_in": "r²SCAN", "starting_structure": "a calculated one from the Alexandria database"}, "ground_state": {"method": "r²SCAN", "program": "dft", "energy_above_hull_meV_per_atom": 59, "magnetic_order": "ferromagnetic"}, "notes_on_the_results": {"notes": ["The plasma frequency is 5.79 eV along b, 5.55 along a and 5.02 along c, with a root mean square of 5.46.", "The resistivity times λ is 7.59 × 10⁻¹⁶ Ω m² along b, 8.27 along a and 10.6 along c, with a harmonic mean of 8.64.", "The mean plasma frequency is 4.45 eV for the majority spin and 3.16 eV for the minority spin, which add in squares. In these sums the two spins have 0.50 and 0.31 states per eV and atom, with root-mean-square velocities of 4.58 and 4.14 × 10⁵ m/s. With one relaxation time, the current's spin polarisation is 33%, in favour of the majority spin.", "A check of the slopes at some points suggests that the interpolation makes the plasma frequency about 5% too low.", "The remaining notes are on the crystal's structure and ground state.", "The ground state leaves out spin–orbit coupling, which is strong on Rh, and can change or remove the moments, and with them the order and any gap."]}, "run_times": {"this_property": ["r²SCAN single point with band energies, 59 runs (8 atoms, 800 k-points, spin-polarised): from 15 s to 39 s (both of those: bands at 463 k-points) on 16 vCPUs (AMD EPYC), summing to 25 min.", "BoltzTraP2, band interpolation and Boltzmann transport, 4 runs (8 atoms): from 18 s (19 bands, 125 irreducible k-points) to 42 s (20 bands, 2,047 irreducible k-points) on 4 vCPUs (Intel Xeon), summing to 97 s.", "BoltzTraP2, band interpolation and Boltzmann transport, 2 runs (8 atoms, 20 bands): 2.6 min (5,517 irreducible k-points) and 18 min (15,275 irreducible k-points) on 32 vCPUs.", "Together these used 17 vCPU-hours."]}}